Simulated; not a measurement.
{"formula": "Bi2S3", "space_group": "Pnma", "property": "Raman spectrum", "method": {"name": "harmonic modes at Γ, from force constants by displacements in r²SCAN+rVV10, and Born charges and Raman tensors by perturbation theory in r²SCAN, with Placzek's formula for a powder's areas at 532 nm and 300 K, off resonance", "program": "Our DFT code, with our own scripts for the modes, their symmetries and their areas", "known_error": "In our tests on 40 insulators, half of 110 measured Raman lines were met within 1.4%, and nine in ten within 7%; the line of largest area was the one that is measured strongest in 8 of 10 crystals (whose spectra we took from memory), and no efficiency was set against a measured one."}, "notes": ["Strongest means of largest area. Widths aren't calculated, and a narrow line may stand taller.", "Only a few kinds of bond are examined in naming a mode's motion, so it may also stretch others.", "The vibrations are calculated without spin–orbit coupling, which can shift them with such heavy atoms.", "The remaining notes are on the crystal's structure and ground state.", "Without spin–orbit coupling, the gap in r²SCAN+rVV10 of a compound of Pb, Bi or Po can be far wider than the real one, as it is in PbTe and Bi₂Te₃.", "With spin–orbit coupling a gap in r²SCAN+rVV10 is usually too narrow, so it needn't be nearer the real one than the gap without."], "caution": "Some of these results are doubtful; see the notes after them.", "structure": {"cell": {"a": 11.361, "b": 3.987, "c": 11.076}, "sites": [["Bi", "4c", 0.0133, 0.25, 0.1743], ["Bi", "4c", 0.3393, 0.25, 0.9672], ["S", "4c", 0.0491, 0.25, 0.6286], ["S", "4c", 0.2141, 0.25, 0.3067], ["S", "4c", 0.3784, 0.25, 0.5572]], "relaxed_in": "r²SCAN+rVV10", "starting_structure": "a measured one from the Crystallography Open Database"}, "values": {"lines_allowed_by_symmetry": 30, "strongest_line_cm-1": 246, "strongest_line_percent_of_area": 30, "strongest_line_efficiency_1e-9_per_cm_per_sr": 19000, "total_efficiency_1e-9_per_cm_per_sr": 65000, "lines": [{"frequency_cm-1": 33, "symmetry": "B1g", "area_percent_of_strongest": null, "kinetic_energy_and_motion": "Bi 98%"}, {"frequency_cm-1": 34, "symmetry": "B2g", "area_percent_of_strongest": null, "kinetic_energy_and_motion": "Bi 94%"}, {"frequency_cm-1": 36, "symmetry": "B3g", "area_percent_of_strongest": null, "kinetic_energy_and_motion": "Bi 97%"}, {"frequency_cm-1": 42, "symmetry": "Ag", "area_percent_of_strongest": null, "kinetic_energy_and_motion": "Bi 96%"}, {"frequency_cm-1": 51, "symmetry": "B1g", "area_percent_of_strongest": "<1", "kinetic_energy_and_motion": "Bi 96%"}, {"frequency_cm-1": 52, "symmetry": "B3g", "area_percent_of_strongest": 20, "kinetic_energy_and_motion": "Bi 96%"}, {"frequency_cm-1": 59, "symmetry": "Ag", "area_percent_of_strongest": 42, "kinetic_energy_and_motion": "Bi 93%"}, {"frequency_cm-1": 75, "symmetry": "Ag", "area_percent_of_strongest": 6, "kinetic_energy_and_motion": "Bi 92%"}, {"frequency_cm-1": 84, "symmetry": "B2g", "area_percent_of_strongest": "<1", "kinetic_energy_and_motion": "Bi 88%"}, {"frequency_cm-1": 88, "symmetry": "B2g", "area_percent_of_strongest": 2, "kinetic_energy_and_motion": "Bi 93%"}, {"frequency_cm-1": 100, "symmetry": "B2g", "area_percent_of_strongest": "<1", "kinetic_energy_and_motion": "Bi 93%"}, {"frequency_cm-1": 107, "symmetry": "Ag", "area_percent_of_strongest": 13, "kinetic_energy_and_motion": "Bi 91%"}, {"frequency_cm-1": 173, "symmetry": "B1g", "area_percent_of_strongest": 2, "kinetic_energy_and_motion": "S 99%; stretches Bi–S"}, {"frequency_cm-1": 180, "symmetry": "Ag", "area_percent_of_strongest": 6, "kinetic_energy_and_motion": "S 98%; stretches Bi–S"}, {"frequency_cm-1": 181, "symmetry": "B2g", "area_percent_of_strongest": 2, "kinetic_energy_and_motion": "S 96%; stretches Bi–S"}, {"frequency_cm-1": 182, "symmetry": "B3g", "area_percent_of_strongest": 5, "kinetic_energy_and_motion": "S 99%; stretches Bi–S"}, {"frequency_cm-1": 192, "symmetry": "B2g", "area_percent_of_strongest": 1, "kinetic_energy_and_motion": "S 96%; stretches Bi–S"}, {"frequency_cm-1": 193, "symmetry": "Ag", "area_percent_of_strongest": 30, "kinetic_energy_and_motion": "S 95%; stretches Bi–S"}, {"frequency_cm-1": 200, "symmetry": "B3g", "area_percent_of_strongest": 19, "kinetic_energy_and_motion": "S 96%; stretches Bi–S"}, {"frequency_cm-1": 205, "symmetry": "B1g", "area_percent_of_strongest": 2, "kinetic_energy_and_motion": "S 96%; stretches Bi–S"}, {"frequency_cm-1": 226, "symmetry": "Ag", "area_percent_of_strongest": 21, "kinetic_energy_and_motion": "S 96%; stretches Bi–S"}, {"frequency_cm-1": 230, "symmetry": "B1g", "area_percent_of_strongest": 6, "kinetic_energy_and_motion": "S 99%; stretches Bi–S"}, {"frequency_cm-1": 231, "symmetry": "B3g", "area_percent_of_strongest": "<1", "kinetic_energy_and_motion": "S 98%; stretches Bi–S"}, {"frequency_cm-1": 244, "symmetry": "B2g", "area_percent_of_strongest": 2, "kinetic_energy_and_motion": "S 95%"}, {"frequency_cm-1": 246, "symmetry": "Ag", "area_percent_of_strongest": 100, "kinetic_energy_and_motion": "S 91%"}, {"frequency_cm-1": 261, "symmetry": "B2g", "area_percent_of_strongest": 1, "kinetic_energy_and_motion": "S 95%; stretches Bi–S"}, {"frequency_cm-1": 267, "symmetry": "Ag", "area_percent_of_strongest": 38, "kinetic_energy_and_motion": "S 96%; stretches Bi–S"}, {"frequency_cm-1": 273, "symmetry": "B2g", "area_percent_of_strongest": 5, "kinetic_energy_and_motion": "S 92%; stretches Bi–S"}, {"frequency_cm-1": 280, "symmetry": "Ag", "area_percent_of_strongest": 5, "kinetic_energy_and_motion": "S 95%; stretches Bi–S"}, {"frequency_cm-1": 287, "symmetry": "B2g", "area_percent_of_strongest": 6, "kinetic_energy_and_motion": "S 94%; stretches Bi–S"}], "optical_modes_by_where_symmetry_allows_them": {"Raman": "10Ag + 5B1g + 10B2g + 5B3g", "infrared": "9B1u + 4B2u + 9B3u", "neither Raman nor infrared": "5Au"}, "mean_electronic_permittivity": 11.86}, "measured": ["Measured: electronic permittivity 10.9 (orthorhombic)."], "ground_state": {"method": "r²SCAN+rVV10", "program": "our DFT code", "energy_above_hull_meV_per_atom": 0, "magnetic_order": "none"}, "notes_on_the_results": {"notes": ["Its lines under 50 cm⁻¹ aren't counted among the strongest, in the shares or in the efficiencies. They lie close to the laser's own line, and their areas go nearly as the inverse square of an unsure frequency. As calculated, and in percent of the strongest line above 50 cm⁻¹, those areas are 2 at 33, under 1 at 34, 35 at 36 and 14 at 42 cm⁻¹.", "In the vibration at 246 cm⁻¹, with the largest move of an atom taken as 0.1 Å, the first-order changes of length include −0.02 to +0.07 Å for Bi–S (2.61 to 3.04 Å long, and changing most at 2.74).", "With a least direct gap of only 1.64 eV in r²SCAN+rVV10, the Raman strengths are rough, and in our test a gap of 1.2 eV gave ZnO the wrong strongest line. They grow fast as a gap narrows, so any error in the gap shows in them, and a laser of 2.33 eV that is near the real gap, or above it, gives other strengths, by resonance.", "The lowest frequency is too near zero to tell whether the crystal would distort, since for such a vibration a real one under 20 cm⁻¹ can't be told from an imaginary one.", "A separate calculation of its harmonic spectrum, by frozen waves, found no imaginary mode at its own wavevectors.", "The remaining notes are on the crystal's structure and ground state.", "Only estimates put some other structures of this formula higher, so one may still be lower. They rest partly on a stored DFT result in ABINIT's r²SCAN, shifted by a fit to the scale of our DFT code's r²SCAN+rVV10, and partly on a structure that a learned potential relaxed, and DFT didn't."]}, "run_times": {"this_property": ["Our DFT code, r²SCAN+rVV10 finite-difference Γ-point phonons with their ground state (20 atoms, 32 k-points): 2.1 min on 16 vCPUs (AMD EPYC).", "Our DFT code, r²SCAN DFPT permittivity and Born charges with their ground state (20 atoms, 32 k-points, 108-point k-mesh for the density and further k-points of its own for the field's response): 3.1 min on 16 vCPUs (AMD EPYC).", "Our DFT code, r²SCAN DFPT Raman tensors and χ⁽²⁾ with their ground state (20 atoms, 24 k-points, 176-point k-mesh for the density and further k-points of its own for the field's response): 6.5 min on 16 vCPUs (AMD EPYC).", "Together these used 3.2 vCPU-hours."]}}